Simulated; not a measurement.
{"formula": "KSbBr6", "space_group": "P4_2/m", "property": "electric field gradients and quadrupole couplings", "method": {"name": "r²SCAN+rVV10", "program": "dft", "known_error": "In our tests on 74 crystals, 83 quadrupole couplings of various elements lay typically 10% from the measured ones, and within 25% four times in five, though small ones can be far off."}, "notes": ["The gradients are for atoms at rest. Vzz is the tensor's principal value of largest size. A coupling is the size of eQVzz/h, for the isotope's tabulated quadrupole moment Q (Stone, IAEA, INDC(NDS)-0833, 2021). A site's number counts its element's sites in the structure's order.", "Spin–orbit coupling is left out, which can move the gradients at and beside Sb. In our tests it moved some heavy elements' by next to nothing, and Bi's in Bi₂Se₃ by over half.", "The remaining notes are on the crystal's structure and ground state.", "The gap of a halide in r²SCAN+rVV10 is typically 25 to 35% too narrow, by our tests."], "structure": {"cell": {"a": 6.947, "c": 11.487}, "sites": [["K", "2e", 0, 0, 0.25], ["Sb", "2c", 0, 0.5, 0], ["Br", "4j", 0.1992, 0.1835, 0], ["Br", "8k", 0.2321, 0.6283, 0.157]], "relaxed_in": "r²SCAN+rVV10", "starting_structure": "a calculated one, made by putting other elements into a structure from the Materials Project or the Crystallography Open Database and relaxing it with the learned potential PET-OMat"}, "values": {"sites": {"K": {"Vzz_1e21_V_per_m2": 0.141, "asymmetry": 0.0, "isotope": "39K", "quadrupole_coupling_size_MHz": 0.205, "highest_NQR_line_MHz": 0.103}, "Sb": {"Vzz_1e21_V_per_m2": 2.44, "asymmetry": 0.06, "isotope": "121Sb", "quadrupole_coupling_size_MHz": 32.0, "highest_NQR_line_MHz": 9.6}, "Br1": {"Vzz_1e21_V_per_m2": 51.7, "asymmetry": 0.12, "Vzz_axis": "at right angles to c (towards a neighbouring Sb)", "isotope": "79Br", "quadrupole_coupling_size_MHz": 386, "highest_NQR_line_MHz": 193}, "Br2": {"Vzz_1e21_V_per_m2": 54.7, "asymmetry": 0.09, "Vzz_axis": "towards a neighbouring Sb", "isotope": "79Br", "quadrupole_coupling_size_MHz": 408, "highest_NQR_line_MHz": 204}}}, "ground_state": {"method": "r²SCAN+rVV10", "program": "dft", "energy_above_hull_meV_per_atom": 10, "magnetic_order": "none"}, "notes_on_the_results": {"notes": ["By Löwdin's projections, Br1's p orbital along the axis of Vzz holds 1.47 electrons, and the two across it 1.95 each on average; Br2's p orbital along the axis of Vzz holds 1.44 electrons, and the two across it 1.94 each on average. These counts move charge from anions to cations, so they compare only between sites with like neighbours, and to about 0.03 electron. In our tests such counts followed large changes of a gradient, but not always those of about 10%.", "The remaining notes are on the crystal's structure and ground state.", "The crystal lies 10 meV per atom above another structure of this formula, one from Alexandria in space group C2/c."]}, "run_times": {"this_property": ["r²SCAN+rVV10 single point with electric field gradients (16 atoms, 64 k-points): 34 s on 4 vCPUs (Intel Xeon).", "r²SCAN+rVV10 single point (16 atoms, 64 k-points): 42 s on 4 vCPUs (Intel Xeon).", "Together these used 5.1 vCPU-minutes."]}}